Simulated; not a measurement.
{"material": "amorphous Ta₀.₇Ca₀.₃O₂.₀₅ on 4H-SiC", "family": "amorphous insulators on GaN and silicon carbide", "design": {"channel": "4H-SiC", "host": "Ta", "guest": "Ca", "share": 0.3, "nitrogen": 0}, "what": "one periodic stack of amorphous Ta₀.₇Ca₀.₃O₂.₀₅ and 4H-SiC(0001), with two interfaces", "formula": "Ca9Ta22C120H24O76Si120", "method": "Quenched from the melt with the learned potential PET-MAD, and partly relaxed in r²SCAN with the channel's inner planes held. The barriers use this stack's line-up, HSE06 edges for the channel, and dielectric-dependent PBE0 edges for the vibrating glass. The channel is two mirrored halves, whose backs are capped with hydrogen and face each other across a gap.", "check_against_measurements": {"summary": "Barriers for holes were compared with 18 photoemission values from three groups, mostly of simple oxides on GaN. A change of insulator within one group's values was 0.63 eV off, against 1.03 eV for predicting no change, but among the metal oxides alone it was hardly better than predicting no change. Barriers for electrons failed the same check (1.6 eV off, no better than no change), and oxynitrides, the interface's own dipole and the other properties are unchecked.", "properties": {"barrier for holes": {"bar": "missed, with an error in a change of 0.63 eV, where 0.5 was allowed and predicting no change gives 1.03", "least_change_taken_as_resolved": "0.65 eV"}}, "failed": {"barrier for electrons": "an error in a change of 1.63 eV, against a bar of 0.50 and 1.60 for predicting no change"}}, "known_limit": "Against 12 measured cases on GaN and SiC, ten of this method's conduction edges were within about 0.8 eV, as often high as low. MgO's was about 3 eV too low, and that of an oxide of Al and Ti 1.5 eV too high. So a change in the barrier for electrons between insulators was no better than predicting none.", "caveats": ["By our own rule, a cell is partly crystallised if its cations' strongest Bragg peak is over half a perfect crystal's. Glassy ones have 0.15 to 0.4 of it, and some lie between.", "The hybrid's gaps of these glasses can miss those of real films by about 2 eV either way. Silica's is 9.9 eV against a measured 8.9 (Afanas'ev and Stesmans, 2000), and MgO's barriers on GaN are 2.3 eV for holes and 0.1 for electrons, against a measured 1.2 and 2.8 (Supardan and colleagues, 2019)."], "quench_ps": 13.8, "partly_crystallised": false, "strongest_bragg_peak_of_the_cations": 0.29, "barriers_ev": {"electrons": 0.017, "holes": 2.864}, "r2scan_gap_at_one_k_point_ev": 1.996, "largest_force_left_ev_angstrom": 0.32, "structure_from_learned_potential": {"lattice_angstrom": [[9.228, 5.328, 0.0], [-9.228, 5.328, 0.0], [0.0, 0.0, 46.822]], "sites_fractional": [["Si", 0.9996, 0.5, 0.585], ["Si", 0.1631, 0.8362, 0.5862], ["Si", 0.0005, 0.0019, 0.5838], ["Si", 0.1682, 0.3353, 0.5847], ["Si", 0.336, 0.6628, 0.5864], ["Si", 0.3302, 0.164, 0.5852], ["Si", 0.5, 0.5, 0.5855], ["Si", 0.6695, 0.8374, 0.5848], ["Si", 0.4951, 0.9967, 0.5877], ["Si", 0.6663, 0.3334, 0.5876], ["Si", 0.8335, 0.6722, 0.5861], ["Si", 0.8345, 0.1672, 0.5858], ["C", 0.1687, 0.6675, 0.5732], ["C", 0.3329, 0.0003, 0.5719], ["C", 0.1672, 0.1685, 0.5715], ["C", 0.3341, 0.4993, 0.5714], ["C", 0.4991, 0.8326, 0.5729], ["C", 0.4995, 0.3324, 0.5729], ["C", 0.6644, 0.6675, 0.5721], ["C", 0.8348, 0.0028, 0.5711], ["C", 0.6655, 0.1652, 0.5737], ["C", 0.8326, 0.5009, 0.5727], ["C", 0.9991, 0.8358, 0.5711], ["C", 0.0002, 0.3335, 0.5718], ["Si", 0.1672, 0.667, 0.5323], ["Si", 0.3335, 0.0001, 0.5319], ["Si", 0.1669, 0.1669, 0.5313], ["Si", 0.3336, 0.5001, 0.5314], ["Si", 0.4994, 0.8332, 0.5322], ["Si", 0.5002, 0.333, 0.5321], ["Si", 0.6661, 0.6667, 0.5318], ["Si", 0.8334, 0.0005, 0.5312], ["Si", 0.6662, 0.1663, 0.5326], ["Si", 0.833, 0.5, 0.5322], ["Si", 0.9998, 0.8336, 0.5314], ["Si", 0.9998, 0.3332, 0.5315], ["C", 0.1667, 0.5, 0.5182], ["C", 0.3333, 0.8333, 0.5182], ["C", 0.1667, 1.0, 0.5182], ["C", 0.3333, 0.3333, 0.5182], ["C", 0.5, 0.6667, 0.5182], ["C", 0.5, 0.1667, 0.5182], ["C", 0.6667, 0.5, 0.5182], ["C", 0.8333, 0.8333, 0.5182], ["C", 0.6667, 1.0, 0.5182], ["C", 0.8333, 0.3333, 0.5182], ["C", 0.0, 0.6667, 0.5182], ["C", 0.0, 0.1667, 0.5182], ["Si", 0.1667, 0.5, 0.4777], ["Si", 0.3333, 0.8333, 0.4777], ["Si", 0.1667, 1.0, 0.4777], ["Si", 0.3333, 0.3333, 0.4777], ["Si", 0.5, 0.6667, 0.4777], ["Si", 0.5, 0.1667, 0.4777], ["Si", 0.6667, 0.5, 0.4777], ["Si", 0.8333, 0.8333, 0.4777], ["Si", 0.6667, 1.0, 0.4777], ["Si", 0.8333, 0.3333, 0.4777], ["Si", 0.0, 0.6667, 0.4777], ["Si", 0.0, 0.1667, 0.4777], ["C", 0.1667, 0.6667, 0.4643], ["C", 0.3333, 0.0, 0.4643], ["C", 0.1667, 0.1667, 0.4643], ["C", 0.3333, 0.5, 0.4643], ["C", 0.5, 0.8333, 0.4643], ["C", 0.5, 0.3333, 0.4643], ["C", 0.6667, 0.6667, 0.4643], ["C", 0.8333, 0.0, 0.4643], ["C", 0.6667, 0.1667, 0.4643], ["C", 0.8333, 0.5, 0.4643], ["C", 0.0, 0.8333, 0.4643], ["C", 0.0, 0.3333, 0.4643], ["Si", 0.1667, 0.6667, 0.4239], ["Si", 0.3333, 0.0, 0.4239], ["Si", 0.1667, 0.1667, 0.4239], ["Si", 0.3333, 0.5, 0.4239], ["Si", 0.5, 0.8333, 0.4239], ["Si", 0.5, 0.3333, 0.4239], ["Si", 0.6667, 0.6667, 0.4239], ["Si", 0.8333, 0.0, 0.4239], ["Si", 0.6667, 0.1667, 0.4239], ["Si", 0.8333, 0.5, 0.4239], ["Si", 0.0, 0.8333, 0.4239], ["Si", 0.0, 0.3333, 0.4239], ["C", 1.0, 0.5, 0.4106], ["C", 0.1667, 0.8333, 0.4106], ["C", 0.0, 0.0, 0.4106], ["C", 0.1667, 0.3333, 0.4106], ["C", 0.3333, 0.6667, 0.4106], ["C", 0.3333, 0.1667, 0.4106], ["C", 0.5, 0.5, 0.4106], ["C", 0.6667, 0.8333, 0.4106], ["C", 0.5, 1.0, 0.4106], ["C", 0.6667, 0.3333, 0.4106], ["C", 0.8333, 0.6667, 0.4106], ["C", 0.8333, 0.1667, 0.4106], ["Si", 1.0, 0.5, 0.3702], ["Si", 0.1667, 0.8333, 0.3702], ["Si", 0.0, 0.0, 0.3702], ["Si", 0.1667, 0.3333, 0.3702], ["Si", 0.3333, 0.6667, 0.3702], ["Si", 0.3333, 0.1667, 0.3702], ["Si", 0.5, 0.5, 0.3702], ["Si", 0.6667, 0.8333, 0.3702], ["Si", 0.5, 1.0, 0.3702], ["Si", 0.6667, 0.3333, 0.3702], ["Si", 0.8333, 0.6667, 0.3702], ["Si", 0.8333, 0.1667, 0.3702], ["C", 0.1667, 0.6667, 0.3567], ["C", 0.3333, 0.0, 0.3567], ["C", 0.1667, 0.1667, 0.3567], ["C", 0.3333, 0.5, 0.3567], ["C", 0.5, 0.8333, 0.3567], ["C", 0.5, 0.3333, 0.3567], ["C", 0.6667, 0.6667, 0.3567], ["C", 0.8333, 0.0, 0.3567], ["C", 0.6667, 0.1667, 0.3567], ["C", 0.8333, 0.5, 0.3567], ["C", 0.0, 0.8333, 0.3567], ["C", 0.0, 0.3333, 0.3567], ["H", 0.1667, 0.6667, 0.3339], ["H", 0.3333, 0.0, 0.3339], ["H", 0.1667, 0.1667, 0.3339], ["H", 0.3333, 0.5, 0.3339], ["H", 0.5, 0.8333, 0.3339], ["H", 0.5, 0.3333, 0.3339], ["H", 0.6667, 0.6667, 0.3339], ["H", 0.8333, 0.0, 0.3339], ["H", 0.6667, 0.1667, 0.3339], ["H", 0.8333, 0.5, 0.3339], ["H", 0.0, 0.8333, 0.3339], ["H", 0.0, 0.3333, 0.3339], ["Si", 0.9992, 0.5037, 0.9985], ["Si", 0.1637, 0.8312, 0.0005], ["Si", 0.9985, 0.0017, 0.0003], ["Si", 0.1638, 0.331, 0.9997], ["Si", 0.332, 0.6667, 0.999], ["Si", 0.3283, 0.1637, 0.0015], ["Si", 0.5006, 0.5032, 0.0011], ["Si", 0.6644, 0.8329, 0.0005], ["Si", 0.4995, 0.9975, 0.0], ["Si", 0.6608, 0.3336, 0.9998], ["Si", 0.835, 0.6725, 0.9995], ["Si", 0.83, 0.1641, 0.9991], ["C", 0.1646, 0.6653, 0.0136], ["C", 0.3329, 0.999, 0.013], ["C", 0.1649, 0.1667, 0.0141], ["C", 0.3313, 0.4985, 0.013], ["C", 0.4986, 0.8326, 0.0139], ["C", 0.4963, 0.3331, 0.0139], ["C", 0.6669, 0.6682, 0.0135], ["C", 0.8309, 0.0001, 0.0137], ["C", 0.6654, 0.168, 0.0126], ["C", 0.8305, 0.5007, 0.0123], ["C", 0.9996, 0.836, 0.014], ["C", 0.9968, 0.3337, 0.0121], ["Si", 0.1661, 0.666, 0.0535], ["Si", 0.3333, 0.9994, 0.0537], ["Si", 0.1664, 0.1668, 0.0541], ["Si", 0.3327, 0.4996, 0.0535], ["Si", 0.4996, 0.8331, 0.0538], ["Si", 0.4994, 0.3334, 0.054], ["Si", 0.667, 0.6672, 0.0538], ["Si", 0.8328, 0.0001, 0.0538], ["Si", 0.6668, 0.167, 0.0534], ["Si", 0.8332, 0.5002, 0.0532], ["Si", 0.9998, 0.8337, 0.0538], ["Si", 0.9994, 0.3337, 0.0531], ["C", 0.1667, 0.5, 0.0671], ["C", 0.3333, 0.8333, 0.0671], ["C", 0.1667, 1.0, 0.0671], ["C", 0.3333, 0.3333, 0.0671], ["C", 0.5, 0.6667, 0.0671], ["C", 0.5, 0.1667, 0.0671], ["C", 0.6667, 0.5, 0.0671], ["C", 0.8333, 0.8333, 0.0671], ["C", 0.6667, 1.0, 0.0671], ["C", 0.8333, 0.3333, 0.0671], ["C", 0.0, 0.6667, 0.0671], ["C", 0.0, 0.1667, 0.0671], ["Si", 0.1667, 0.5, 0.1076], ["Si", 0.3333, 0.8333, 0.1076], ["Si", 0.1667, 1.0, 0.1076], ["Si", 0.3333, 0.3333, 0.1076], ["Si", 0.5, 0.6667, 0.1076], ["Si", 0.5, 0.1667, 0.1076], ["Si", 0.6667, 0.5, 0.1076], ["Si", 0.8333, 0.8333, 0.1076], ["Si", 0.6667, 1.0, 0.1076], ["Si", 0.8333, 0.3333, 0.1076], ["Si", 0.0, 0.6667, 0.1076], ["Si", 0.0, 0.1667, 0.1076], ["C", 0.1667, 0.6667, 0.121], ["C", 0.3333, 0.0, 0.121], ["C", 0.1667, 0.1667, 0.121], ["C", 0.3333, 0.5, 0.121], ["C", 0.5, 0.8333, 0.121], ["C", 0.5, 0.3333, 0.121], ["C", 0.6667, 0.6667, 0.121], ["C", 0.8333, 0.0, 0.121], ["C", 0.6667, 0.1667, 0.121], ["C", 0.8333, 0.5, 0.121], ["C", 0.0, 0.8333, 0.121], ["C", 0.0, 0.3333, 0.121], ["Si", 0.1667, 0.6667, 0.1613], ["Si", 0.3333, 0.0, 0.1613], ["Si", 0.1667, 0.1667, 0.1613], ["Si", 0.3333, 0.5, 0.1613], ["Si", 0.5, 0.8333, 0.1613], ["Si", 0.5, 0.3333, 0.1613], ["Si", 0.6667, 0.6667, 0.1613], ["Si", 0.8333, 0.0, 0.1613], ["Si", 0.6667, 0.1667, 0.1613], ["Si", 0.8333, 0.5, 0.1613], ["Si", 0.0, 0.8333, 0.1613], ["Si", 0.0, 0.3333, 0.1613], ["C", 1.0, 0.5, 0.1747], ["C", 0.1667, 0.8333, 0.1747], ["C", 0.0, 0.0, 0.1747], ["C", 0.1667, 0.3333, 0.1747], ["C", 0.3333, 0.6667, 0.1747], ["C", 0.3333, 0.1667, 0.1747], ["C", 0.5, 0.5, 0.1747], ["C", 0.6667, 0.8333, 0.1747], ["C", 0.5, 1.0, 0.1747], ["C", 0.6667, 0.3333, 0.1747], ["C", 0.8333, 0.6667, 0.1747], ["C", 0.8333, 0.1667, 0.1747], ["Si", 1.0, 0.5, 0.2151], ["Si", 0.1667, 0.8333, 0.2151], ["Si", 0.0, 0.0, 0.2151], ["Si", 0.1667, 0.3333, 0.2151], ["Si", 0.3333, 0.6667, 0.2151], ["Si", 0.3333, 0.1667, 0.2151], ["Si", 0.5, 0.5, 0.2151], ["Si", 0.6667, 0.8333, 0.2151], ["Si", 0.5, 1.0, 0.2151], ["Si", 0.6667, 0.3333, 0.2151], ["Si", 0.8333, 0.6667, 0.2151], ["Si", 0.8333, 0.1667, 0.2151], ["C", 0.1667, 0.6667, 0.2286], ["C", 0.3333, 0.0, 0.2286], ["C", 0.1667, 0.1667, 0.2286], ["C", 0.3333, 0.5, 0.2286], ["C", 0.5, 0.8333, 0.2286], ["C", 0.5, 0.3333, 0.2286], ["C", 0.6667, 0.6667, 0.2286], ["C", 0.8333, 0.0, 0.2286], ["C", 0.6667, 0.1667, 0.2286], ["C", 0.8333, 0.5, 0.2286], ["C", 0.0, 0.8333, 0.2286], ["C", 0.0, 0.3333, 0.2286], ["H", 0.1667, 0.6667, 0.2514], ["H", 0.3333, 0.0, 0.2514], ["H", 0.1667, 0.1667, 0.2514], ["H", 0.3333, 0.5, 0.2514], ["H", 0.5, 0.8333, 0.2514], ["H", 0.5, 0.3333, 0.2514], ["H", 0.6667, 0.6667, 0.2514], ["H", 0.8333, 0.0, 0.2514], ["H", 0.6667, 0.1667, 0.2514], ["H", 0.8333, 0.5, 0.2514], ["H", 0.0, 0.8333, 0.2514], ["H", 0.0, 0.3333, 0.2514], ["O", 0.7355, 0.782, 0.6674], ["O", 0.1387, 0.6766, 0.9105], ["O", 0.4181, 0.863, 0.6869], ["Ta", 0.8326, 0.9681, 0.6485], ["O", 0.9705, 0.0743, 0.8435], ["O", 0.8304, 0.6851, 0.6196], ["O", 0.473, 0.5845, 0.6808], ["O", 0.3297, 0.1678, 0.9656], ["O", 0.6466, 0.8392, 0.7178], ["O", 0.5302, 0.3191, 0.909], ["O", 0.2587, 0.3799, 0.8585], ["Ta", 0.6635, 0.6789, 0.7011], ["O", 0.7292, 0.0293, 0.6729], ["O", 0.1439, 0.5018, 0.8155], ["Ta", 0.1649, 0.8352, 0.8847], ["O", 0.3575, 0.9595, 0.8894], ["Ca", 0.0755, 0.5562, 0.7061], ["Ta", 0.2553, 0.4137, 0.8183], ["O", 0.3109, 0.1554, 0.6206], ["O", 0.3017, 0.3043, 0.6652], ["O", 0.3948, 0.2312, 0.8581], ["O", 0.8878, 0.3709, 0.6739], ["Ta", 0.0031, 0.6871, 0.9387], ["O", 0.6507, 0.112, 0.9125], ["Ta", 0.1659, 0.1163, 0.6506], ["Ta", 0.3528, 0.4921, 0.6491], ["O", 0.8732, 0.7766, 0.7155], ["O", 0.002, 0.0233, 0.9661], ["O", 0.5975, 0.1605, 0.8558], ["Ta", 0.633, 0.9588, 0.9389], ["O", 0.1493, 0.3161, 0.9648], ["O", 0.5217, 0.8353, 0.9102], ["Ta", 0.5651, 0.9987, 0.8779], ["O", 0.9948, 0.3139, 0.92], ["O", 0.3395, 0.3839, 0.9211], ["Ta", 0.6922, 0.3573, 0.7175], ["O", 0.6864, 0.4974, 0.6932], ["O", 0.6054, 0.1732, 0.6986], ["Ta", 0.554, 0.4807, 0.7752], ["O", 0.4528, 0.8605, 0.8461], ["Ca", 0.2111, 0.5206, 0.9315], ["O", 0.6582, 0.8835, 0.7913], ["Ta", 0.4643, 0.3296, 0.9449], ["O", 0.8229, 0.9907, 0.92], ["O", 0.4065, 0.6158, 0.8293], ["O", 0.573, 0.1057, 0.8009], ["Ta", 0.4733, 0.1753, 0.8274], ["O", 0.0361, 0.6889, 0.6741], ["O", 0.1552, 0.8433, 0.6199], ["O", 0.3434, 0.6439, 0.6218], ["O", 0.041, 0.8475, 0.9141], ["O", 0.854, 0.1725, 0.6214], ["Ca", 0.7132, 0.6824, 0.9187], ["O", 0.8482, 0.6878, 0.965], ["O", 0.2865, 0.026, 0.8174], ["Ta", 0.0605, 0.8432, 0.6955], ["O", 0.0153, 0.1793, 0.6619], ["O", 0.178, 0.4901, 0.6667], ["O", 0.9784, 0.901, 0.7973], ["O", 0.0044, 0.0203, 0.6193], ["Ta", 0.0051, 0.1624, 0.9373], ["Ca", 0.651, 0.7496, 0.8384], ["Ta", 0.1007, 0.026, 0.8229], ["O", 0.5159, 0.5036, 0.9654], ["O", 0.9952, 0.4822, 0.6204], ["O", 0.6085, 0.6024, 0.7417], ["O", 0.5276, 0.3399, 0.8061], ["O", 0.2388, 0.0189, 0.6748], ["O", 0.5828, 0.345, 0.7494], ["Ca", 0.8013, 0.8169, 0.7638], ["O", 0.3378, 0.7976, 0.79], ["Ca", 0.8251, 0.531, 0.6483], ["O", 0.1775, 0.2169, 0.8071], ["Ca", 0.799, 0.338, 0.929], ["O", 0.7276, 0.9822, 0.868], ["O", 0.3739, 0.4626, 0.7837], ["Ta", 0.996, 0.3407, 0.6475], ["O", 0.5516, 0.5585, 0.8768], ["O", 0.8715, 0.4257, 0.7317], ["O", 0.8217, 0.1496, 0.9635], ["O", 0.6944, 0.8684, 0.6193], ["Ca", 0.2769, 0.785, 0.6469], ["Ta", 0.2931, 0.7104, 0.8266], ["O", 0.0822, 0.1203, 0.9047], ["O", 0.6625, 0.8343, 0.9654], ["Ta", 0.5332, 0.944, 0.7807], ["Ta", 0.5901, 0.9742, 0.7027], ["O", 0.6608, 0.3321, 0.6224], ["O", 0.6842, 0.6309, 0.7971], ["O", 0.9893, 0.9538, 0.67], ["O", 0.3341, 0.6636, 0.9653], ["O", 0.1486, 0.8061, 0.7245], ["O", 0.1588, 0.7231, 0.8512], ["O", 0.484, 0.4954, 0.6209], ["O", 0.1484, 0.8194, 0.9664], ["O", 0.1739, 0.344, 0.6202], ["Ta", 0.9158, 0.9889, 0.88], ["Ta", 0.4051, 0.3775, 0.8827], ["O", 0.0902, 0.9403, 0.8615], ["O", 0.8133, 0.7928, 0.8767], ["O", 0.8343, 0.5574, 0.9187], ["O", 0.5148, 0.9929, 0.9652], ["O", 0.4779, 0.9857, 0.6222], ["Ca", 0.4973, 0.1577, 0.6504], ["O", 0.9953, 0.5163, 0.9631], ["O", 0.5644, 0.0066, 0.7434], ["O", 0.634, 0.3283, 0.9645]]}, "structure_after_r2scan": {"lattice_angstrom": [[9.228, 5.328, 0.0], [-9.228, 5.328, 0.0], [0.0, 0.0, 46.822]], "sites_fractional": [["Si", 0.0006, 0.4987, 0.5847], ["Si", 0.1632, 0.8339, 0.5859], ["Si", 0.001, 0.0011, 0.5833], ["Si", 0.1677, 0.3347, 0.5844], ["Si", 0.3358, 0.6626, 0.5863], ["Si", 0.3305, 0.1636, 0.5845], ["Si", 0.4993, 0.499, 0.585], ["Si", 0.6695, 0.8366, 0.5845], ["Si", 0.497, 0.9996, 0.5874], ["Si", 0.668, 0.3357, 0.587], ["Si", 0.8342, 0.6732, 0.5854], ["Si", 0.835, 0.1672, 0.5853], ["C", 0.1689, 0.6663, 0.5731], ["C", 0.3329, 0.9995, 0.5719], ["C", 0.1673, 0.1684, 0.5714], ["C", 0.3338, 0.499, 0.5714], ["C", 0.4995, 0.8334, 0.5733], ["C", 0.4997, 0.3323, 0.5727], ["C", 0.6641, 0.6668, 0.5719], ["C", 0.8348, 0.0021, 0.5711], ["C", 0.6666, 0.1666, 0.5735], ["C", 0.8345, 0.5022, 0.5727], ["C", 0.0003, 0.8357, 0.5708], ["C", 0.0006, 0.3329, 0.5715], ["Si", 0.1673, 0.6667, 0.5321], ["Si", 0.3334, 0.9998, 0.5318], ["Si", 0.1669, 0.1669, 0.5312], ["Si", 0.3334, 0.5001, 0.5313], ["Si", 0.4994, 0.8332, 0.5322], ["Si", 0.5001, 0.3329, 0.5319], ["Si", 0.6659, 0.6665, 0.5316], ["Si", 0.8335, 0.0004, 0.5311], ["Si", 0.6663, 0.1665, 0.5324], ["Si", 0.8335, 0.5003, 0.5321], ["Si", 0.0001, 0.8337, 0.5312], ["Si", 0.9999, 0.3331, 0.5313], ["C", 0.1667, 0.5, 0.5182], ["C", 0.3333, 0.8333, 0.5182], ["C", 0.1667, 1.0, 0.5182], ["C", 0.3333, 0.3333, 0.5182], ["C", 0.5, 0.6667, 0.5182], ["C", 0.5, 0.1667, 0.5182], ["C", 0.6667, 0.5, 0.5182], ["C", 0.8333, 0.8333, 0.5182], ["C", 0.6667, 1.0, 0.5182], ["C", 0.8333, 0.3333, 0.5182], ["C", 0.0, 0.6667, 0.5182], ["C", 0.0, 0.1667, 0.5182], ["Si", 0.1667, 0.5, 0.4777], ["Si", 0.3333, 0.8333, 0.4777], ["Si", 0.1667, 1.0, 0.4777], ["Si", 0.3333, 0.3333, 0.4777], ["Si", 0.5, 0.6667, 0.4777], ["Si", 0.5, 0.1667, 0.4777], ["Si", 0.6667, 0.5, 0.4777], ["Si", 0.8333, 0.8333, 0.4777], ["Si", 0.6667, 1.0, 0.4777], ["Si", 0.8333, 0.3333, 0.4777], ["Si", 0.0, 0.6667, 0.4777], ["Si", 0.0, 0.1667, 0.4777], ["C", 0.1667, 0.6667, 0.4643], ["C", 0.3333, 0.0, 0.4643], ["C", 0.1667, 0.1667, 0.4643], ["C", 0.3333, 0.5, 0.4643], ["C", 0.5, 0.8333, 0.4643], ["C", 0.5, 0.3333, 0.4643], ["C", 0.6667, 0.6667, 0.4643], ["C", 0.8333, 0.0, 0.4643], ["C", 0.6667, 0.1667, 0.4643], ["C", 0.8333, 0.5, 0.4643], ["C", 0.0, 0.8333, 0.4643], ["C", 0.0, 0.3333, 0.4643], ["Si", 0.1667, 0.6667, 0.4239], ["Si", 0.3333, 0.0, 0.4239], ["Si", 0.1667, 0.1667, 0.4239], ["Si", 0.3333, 0.5, 0.4239], ["Si", 0.5, 0.8333, 0.4239], ["Si", 0.5, 0.3333, 0.4239], ["Si", 0.6667, 0.6667, 0.4239], ["Si", 0.8333, 0.0, 0.4239], ["Si", 0.6667, 0.1667, 0.4239], ["Si", 0.8333, 0.5, 0.4239], ["Si", 0.0, 0.8333, 0.4239], ["Si", 0.0, 0.3333, 0.4239], ["C", 1.0, 0.5, 0.4106], ["C", 0.1667, 0.8333, 0.4106], ["C", 0.0, 0.0, 0.4106], ["C", 0.1667, 0.3333, 0.4106], ["C", 0.3333, 0.6667, 0.4106], ["C", 0.3333, 0.1667, 0.4106], ["C", 0.5, 0.5, 0.4106], ["C", 0.6667, 0.8333, 0.4106], ["C", 0.5, 1.0, 0.4106], ["C", 0.6667, 0.3333, 0.4106], ["C", 0.8333, 0.6667, 0.4106], ["C", 0.8333, 0.1667, 0.4106], ["Si", 1.0, 0.5, 0.3702], ["Si", 0.1667, 0.8333, 0.3702], ["Si", 0.0, 0.0, 0.3702], ["Si", 0.1667, 0.3333, 0.3702], ["Si", 0.3333, 0.6667, 0.3702], ["Si", 0.3333, 0.1667, 0.3702], ["Si", 0.5, 0.5, 0.3702], ["Si", 0.6667, 0.8333, 0.3702], ["Si", 0.5, 1.0, 0.3702], ["Si", 0.6667, 0.3333, 0.3702], ["Si", 0.8333, 0.6667, 0.3702], ["Si", 0.8333, 0.1667, 0.3702], ["C", 0.1667, 0.6667, 0.3567], ["C", 0.3333, 0.0, 0.3567], ["C", 0.1667, 0.1667, 0.3567], ["C", 0.3333, 0.5, 0.3567], ["C", 0.5, 0.8333, 0.3567], ["C", 0.5, 0.3333, 0.3567], ["C", 0.6667, 0.6667, 0.3567], ["C", 0.8333, 0.0, 0.3567], ["C", 0.6667, 0.1667, 0.3567], ["C", 0.8333, 0.5, 0.3567], ["C", 0.0, 0.8333, 0.3567], ["C", 0.0, 0.3333, 0.3567], ["H", 0.1667, 0.6667, 0.3339], ["H", 0.3333, 0.0, 0.3339], ["H", 0.1667, 0.1667, 0.3339], ["H", 0.3333, 0.5, 0.3339], ["H", 0.5, 0.8333, 0.3339], ["H", 0.5, 0.3333, 0.3339], ["H", 0.6667, 0.6667, 0.3339], ["H", 0.8333, 0.0, 0.3339], ["H", 0.6667, 0.1667, 0.3339], ["H", 0.8333, 0.5, 0.3339], ["H", 0.0, 0.8333, 0.3339], ["H", 0.0, 0.3333, 0.3339], ["Si", 0.9997, 0.5024, 0.9985], ["Si", 0.1639, 0.8301, 0.0003], ["Si", 0.9995, 0.9998, 0.0008], ["Si", 0.1647, 0.3298, 1.0], ["Si", 0.3328, 0.6652, 0.9985], ["Si", 0.3289, 0.1622, 0.0017], ["Si", 0.5017, 0.5009, 0.0004], ["Si", 0.6648, 0.8312, 0.0009], ["Si", 0.4994, 0.9962, 0.0006], ["Si", 0.6629, 0.3318, 0.9999], ["Si", 0.8368, 0.6718, 0.9996], ["Si", 0.831, 0.1629, 0.9996], ["C", 0.1657, 0.6646, 0.0132], ["C", 0.3327, 0.9974, 0.013], ["C", 0.1657, 0.1656, 0.0142], ["C", 0.3328, 0.4974, 0.0126], ["C", 0.4987, 0.831, 0.0139], ["C", 0.4976, 0.3316, 0.0136], ["C", 0.6674, 0.6664, 0.0132], ["C", 0.8316, 0.9986, 0.0137], ["C", 0.6661, 0.1666, 0.0128], ["C", 0.8314, 0.4998, 0.0122], ["C", 0.0007, 0.8348, 0.0141], ["C", 0.9978, 0.3329, 0.012], ["Si", 0.1663, 0.6659, 0.0534], ["Si", 0.333, 0.999, 0.0538], ["Si", 0.1666, 0.1666, 0.0542], ["Si", 0.3331, 0.4994, 0.0533], ["Si", 0.4994, 0.8326, 0.0538], ["Si", 0.4995, 0.3332, 0.054], ["Si", 0.6669, 0.6667, 0.0538], ["Si", 0.8328, 0.9997, 0.0539], ["Si", 0.6669, 0.1668, 0.0536], ["Si", 0.8332, 0.5, 0.0532], ["Si", 1.0, 0.8335, 0.0539], ["Si", 0.9995, 0.3336, 0.0532], ["C", 0.1667, 0.5, 0.0671], ["C", 0.3333, 0.8333, 0.0671], ["C", 0.1667, 1.0, 0.0671], ["C", 0.3333, 0.3333, 0.0671], ["C", 0.5, 0.6667, 0.0671], ["C", 0.5, 0.1667, 0.0671], ["C", 0.6667, 0.5, 0.0671], ["C", 0.8333, 0.8333, 0.0671], ["C", 0.6667, 1.0, 0.0671], ["C", 0.8333, 0.3333, 0.0671], ["C", 0.0, 0.6667, 0.0671], ["C", 0.0, 0.1667, 0.0671], ["Si", 0.1667, 0.5, 0.1076], ["Si", 0.3333, 0.8333, 0.1076], ["Si", 0.1667, 1.0, 0.1076], ["Si", 0.3333, 0.3333, 0.1076], ["Si", 0.5, 0.6667, 0.1076], ["Si", 0.5, 0.1667, 0.1076], ["Si", 0.6667, 0.5, 0.1076], ["Si", 0.8333, 0.8333, 0.1076], ["Si", 0.6667, 1.0, 0.1076], ["Si", 0.8333, 0.3333, 0.1076], ["Si", 0.0, 0.6667, 0.1076], ["Si", 0.0, 0.1667, 0.1076], ["C", 0.1667, 0.6667, 0.121], ["C", 0.3333, 0.0, 0.121], ["C", 0.1667, 0.1667, 0.121], ["C", 0.3333, 0.5, 0.121], ["C", 0.5, 0.8333, 0.121], ["C", 0.5, 0.3333, 0.121], ["C", 0.6667, 0.6667, 0.121], ["C", 0.8333, 0.0, 0.121], ["C", 0.6667, 0.1667, 0.121], ["C", 0.8333, 0.5, 0.121], ["C", 0.0, 0.8333, 0.121], ["C", 0.0, 0.3333, 0.121], ["Si", 0.1667, 0.6667, 0.1613], ["Si", 0.3333, 0.0, 0.1613], ["Si", 0.1667, 0.1667, 0.1613], ["Si", 0.3333, 0.5, 0.1613], ["Si", 0.5, 0.8333, 0.1613], ["Si", 0.5, 0.3333, 0.1613], ["Si", 0.6667, 0.6667, 0.1613], ["Si", 0.8333, 0.0, 0.1613], ["Si", 0.6667, 0.1667, 0.1613], ["Si", 0.8333, 0.5, 0.1613], ["Si", 0.0, 0.8333, 0.1613], ["Si", 0.0, 0.3333, 0.1613], ["C", 1.0, 0.5, 0.1747], ["C", 0.1667, 0.8333, 0.1747], ["C", 0.0, 0.0, 0.1747], ["C", 0.1667, 0.3333, 0.1747], ["C", 0.3333, 0.6667, 0.1747], ["C", 0.3333, 0.1667, 0.1747], ["C", 0.5, 0.5, 0.1747], ["C", 0.6667, 0.8333, 0.1747], ["C", 0.5, 1.0, 0.1747], ["C", 0.6667, 0.3333, 0.1747], ["C", 0.8333, 0.6667, 0.1747], ["C", 0.8333, 0.1667, 0.1747], ["Si", 1.0, 0.5, 0.2151], ["Si", 0.1667, 0.8333, 0.2151], ["Si", 0.0, 0.0, 0.2151], ["Si", 0.1667, 0.3333, 0.2151], ["Si", 0.3333, 0.6667, 0.2151], ["Si", 0.3333, 0.1667, 0.2151], ["Si", 0.5, 0.5, 0.2151], ["Si", 0.6667, 0.8333, 0.2151], ["Si", 0.5, 1.0, 0.2151], ["Si", 0.6667, 0.3333, 0.2151], ["Si", 0.8333, 0.6667, 0.2151], ["Si", 0.8333, 0.1667, 0.2151], ["C", 0.1667, 0.6667, 0.2286], ["C", 0.3333, 0.0, 0.2286], ["C", 0.1667, 0.1667, 0.2286], ["C", 0.3333, 0.5, 0.2286], ["C", 0.5, 0.8333, 0.2286], ["C", 0.5, 0.3333, 0.2286], ["C", 0.6667, 0.6667, 0.2286], ["C", 0.8333, 0.0, 0.2286], ["C", 0.6667, 0.1667, 0.2286], ["C", 0.8333, 0.5, 0.2286], ["C", 0.0, 0.8333, 0.2286], ["C", 0.0, 0.3333, 0.2286], ["H", 0.1667, 0.6667, 0.2514], ["H", 0.3333, 0.0, 0.2514], ["H", 0.1667, 0.1667, 0.2514], ["H", 0.3333, 0.5, 0.2514], ["H", 0.5, 0.8333, 0.2514], ["H", 0.5, 0.3333, 0.2514], ["H", 0.6667, 0.6667, 0.2514], ["H", 0.8333, 0.0, 0.2514], ["H", 0.6667, 0.1667, 0.2514], ["H", 0.8333, 0.5, 0.2514], ["H", 0.0, 0.8333, 0.2514], ["H", 0.0, 0.3333, 0.2514], ["O", 0.7425, 0.7659, 0.6662], ["O", 0.1285, 0.641, 0.9117], ["O", 0.4122, 0.832, 0.691], ["Ta", 0.8319, 0.953, 0.6484], ["O", 0.9714, 0.995, 0.8425], ["O", 0.8331, 0.6913, 0.6189], ["O", 0.4778, 0.5755, 0.6804], ["O", 0.3296, 0.1635, 0.9657], ["O", 0.66, 0.8243, 0.7167], ["O", 0.5193, 0.2883, 0.908], ["O", 0.269, 0.3735, 0.8631], ["Ta", 0.6693, 0.6592, 0.6997], ["O", 0.7219, 0.0045, 0.6725], ["O", 0.2094, 0.4793, 0.8131], ["Ta", 0.1769, 0.7936, 0.8826], ["O", 0.3654, 0.9347, 0.8874], ["Ca", 0.1616, 0.6129, 0.7097], ["Ta", 0.3062, 0.3786, 0.8217], ["O", 0.3119, 0.1542, 0.6201], ["O", 0.2999, 0.3008, 0.6646], ["O", 0.4474, 0.3041, 0.8451], ["O", 0.8603, 0.3491, 0.671], ["Ta", 0.0076, 0.6843, 0.9383], ["O", 0.6537, 0.1118, 0.9132], ["Ta", 0.168, 0.1137, 0.6499], ["Ta", 0.3506, 0.4896, 0.6487], ["O", 0.8838, 0.7645, 0.7134], ["O", 0.0038, 0.0175, 0.9663], ["O", 0.5923, 0.1574, 0.8588], ["Ta", 0.6379, 0.9652, 0.9405], ["O", 0.1509, 0.3124, 0.9649], ["O", 0.5422, 0.8398, 0.9098], ["Ta", 0.5731, 0.9912, 0.8785], ["O", 0.9979, 0.3056, 0.9197], ["O", 0.3446, 0.3701, 0.9211], ["Ta", 0.756, 0.3613, 0.7106], ["O", 0.7072, 0.4903, 0.6905], ["O", 0.626, 0.1567, 0.701], ["Ta", 0.6091, 0.4672, 0.7726], ["O", 0.5023, 0.8472, 0.8473], ["Ca", 0.2208, 0.5084, 0.9314], ["O", 0.6972, 0.8715, 0.7912], ["Ta", 0.4685, 0.3184, 0.9449], ["O", 0.8252, 0.9907, 0.9221], ["O", 0.4669, 0.5946, 0.8308], ["O", 0.6074, 0.0861, 0.8047], ["Ta", 0.5194, 0.1878, 0.8244], ["O", 0.0635, 0.691, 0.6753], ["O", 0.1539, 0.8339, 0.6197], ["O", 0.3417, 0.6434, 0.6221], ["O", 0.0686, 0.8376, 0.9099], ["O", 0.8555, 0.173, 0.6207], ["Ca", 0.7107, 0.6944, 0.9254], ["O", 0.8535, 0.6898, 0.965], ["O", 0.3304, 0.0493, 0.8137], ["Ta", 0.0748, 0.8448, 0.6949], ["O", 0.0106, 0.1702, 0.6615], ["O", 0.1734, 0.4798, 0.667], ["O", 0.0221, 0.8893, 0.7894], ["O", 0.0055, 0.0172, 0.619], ["Ta", 0.0093, 0.1572, 0.938], ["Ca", 0.7107, 0.7439, 0.8333], ["Ta", 0.1222, 0.9871, 0.8198], ["O", 0.5181, 0.4966, 0.9646], ["O", 0.9971, 0.4774, 0.6203], ["O", 0.6201, 0.5856, 0.7401], ["O", 0.6316, 0.3429, 0.8014], ["O", 0.2486, 0.0183, 0.6731], ["O", 0.6611, 0.3622, 0.7446], ["Ca", 0.8288, 0.8095, 0.7596], ["O", 0.3733, 0.7732, 0.7935], ["Ca", 0.8471, 0.5446, 0.6463], ["O", 0.1775, 0.1873, 0.8118], ["Ca", 0.81, 0.3412, 0.9287], ["O", 0.7653, 0.032, 0.8685], ["O", 0.4222, 0.4068, 0.7869], ["Ta", 0.9917, 0.333, 0.6474], ["O", 0.5659, 0.5634, 0.8849], ["O", 0.9384, 0.4434, 0.7243], ["O", 0.8225, 0.1473, 0.9637], ["O", 0.6937, 0.8645, 0.6191], ["Ca", 0.2964, 0.804, 0.6464], ["Ta", 0.3424, 0.675, 0.8292], ["O", 0.0811, 0.108, 0.9047], ["O", 0.6633, 0.832, 0.9655], ["Ta", 0.5633, 0.9253, 0.7838], ["Ta", 0.5913, 0.9544, 0.7043], ["O", 0.6671, 0.3418, 0.6217], ["O", 0.7369, 0.6278, 0.7929], ["O", 0.9964, 0.9479, 0.6696], ["O", 0.3374, 0.662, 0.9647], ["O", 0.1718, 0.8299, 0.725], ["O", 0.2105, 0.6653, 0.8566], ["O", 0.4801, 0.4919, 0.6205], ["O", 0.1492, 0.8194, 0.9658], ["O", 0.1709, 0.3416, 0.6202], ["Ta", 0.9107, 0.9918, 0.8808], ["Ta", 0.4288, 0.3796, 0.8835], ["O", 0.1145, 0.8575, 0.8502], ["O", 0.8148, 0.7977, 0.8818], ["O", 0.8326, 0.5602, 0.9193], ["O", 0.5129, 0.992, 0.9655], ["O", 0.4835, 0.9963, 0.6222], ["Ca", 0.5123, 0.1747, 0.6502], ["O", 0.995, 0.5129, 0.9629], ["O", 0.5723, 0.9761, 0.7459], ["O", 0.6391, 0.3235, 0.9642]]}, "definitions": "The barrier for holes is the channel's valence edge less the insulator's, and that for electrons is the insulator's conduction edge less the channel's. By our own rule, the glass's valence edge passes over one filled level for every 20 anions, which in oxides usually puts it 0.2 to 0.7 eV under the highest, and with nitrogen can put it further. Its conduction edge passes over up to as many empty levels that are spread over fewer than ten atoms.", "run_times": ["r²SCAN and HSE06 on the channel's crystal (8 atoms): 8 s on 16 vCPUs (Intel Xeon).", "melt, quench and vibrations of the glass with PET-MAD, 6 runs (104 atoms): 1,608 to 1,800 s each on 4 vCPUs (AMD EPYC).", "r²SCAN relaxation of the glass in the DFT code, 6 runs (104 atoms): 127 to 1,175 s each on 16 vCPUs (AMD EPYC, Intel Xeon).", "levels of the glass in the DFT code, once with HSE06 and twice with dielectric-dependent PBE0, 6 runs (104 atoms): 307 to 960 s each on 16 vCPUs (AMD EPYC, Intel Xeon).", "melt and quench of the insulator on the channel with PET-MAD, 10 runs (275 atoms): 1,009 to 2,356 s each on 16 vCPUs (AMD EPYC).", "r²SCAN relaxation of the stack in the DFT code, 10 runs (371 atoms): 223 to 1,055 s each on 16 vCPUs (AMD EPYC, Intel Xeon)."]}